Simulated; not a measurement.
{"formula": "YbAs2O6", "space_group": "P-31m", "property": "band gap", "method": {"name": "HSE06, without phonons or spin–orbit coupling", "program": "dft", "known_error": "In our tests on two compounds of divalent ytterbium, HSE06's gap without spin–orbit coupling was 0.3 and 0.85 eV narrower than the measured one."}, "notes": ["Whether the gap is direct is judged in the zone of the magnetic cell, which is twice as large as the crystal's primitive cell and folds its bands.", "HSE06 with spin–orbit coupling isn't set up here for magnets.", "Spin–orbit coupling, which is left out, may change this gap.", "The remaining notes are on the crystal's structure and ground state.", "r²SCAN binds trivalent Yb too weakly, by about 0.6 eV for each Yb atom beyond its usual error, and divalent YbCl₂ by 0.4, in our tests against measurement.", "r²SCAN can give a metal moments that are too large, or that the real one lacks, and can choose the wrong order."], "caution": "Some of these results are doubtful; see the notes after them.", "structure": {"cell": {"a": 4.898, "c": 5.038}, "sites": [["Yb", "1a", 0, 0, 0], ["As", "2d", "1/3", "2/3", 0.5], ["O", "6k", 0.3757, 0, 0.2944]], "relaxed_in": "r²SCAN", "starting_structure": "a calculated one from the Alexandria database"}, "values": {"band_gap_eV": 0.42, "gap_type": "direct", "least_direct_gap_eV": 0.42, "band_gap_with_spin_orbit_eV": null}, "ground_state": {"method": "r²SCAN", "program": "dft", "energy_above_hull_meV_per_atom": 107, "band_gap_eV": 0.0, "band_gap_with_spin_orbit_eV": 0.0, "magnetic_order": "antiferromagnetic", "kind_of_order_is_decided_in_this_method": false}, "notes_on_the_results": {"notes": ["HSE06 loses the moments that r²SCAN has, so its result is for a state without any.", "The remaining notes are on the crystal's structure and ground state.", "The magnetic order is undecided, since the lowest states are too close to rank with confidence.", "r²SCAN puts ytterbium's filled 4f states too high, which often closes a gap. In that functional the crystal's electrons nearly fill whole bands, so the real one may well be a semiconductor.", "Spin–orbit coupling takes the ground state's density of states at the Fermi level from 0.33 to 0.47 per eV per atom.", "Spin–orbit coupling takes the ground state's largest spin moment from 0.18 to 0.08 μB.", "Its moment on Yb probably comes from its 4f states lying too high, since divalent Yb has none."]}, "run_times": {"this_property": ["HSE06 single point with band energies, 2 runs (18 atoms, 72 k-points, spin-polarised): 13 min (bands at 5 k-points) and 16 min (bands at 11 k-points) on 16 vCPUs (Intel Xeon)."]}}